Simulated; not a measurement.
{"formula": "CsErS2", "space_group": "P6_3/mmc", "property": "infrared spectrum", "method": {"name": "r²SCAN+rVV10, from the harmonic vibrations at Γ and the Born charges, with the response to a field in r²SCAN", "program": "our DFT code", "known_error": "In our tests of r²SCAN on 200 measured infrared and Raman lines of 41 crystals, half of the frequencies were within 1.6% and nine in ten within 7%, soft ones worst, but no intensity was compared with a measurement; none of those tests used our PAW files with 4f in the core."}, "notes": ["By symmetry, the optical modes are A1g + E1g + 2E2g, seen in Raman spectra alone; 2A2u + 2E1u, seen in infrared spectra alone; and 2B1g + 2B2u + 2E2u, seen in neither.", "Only a few kinds of bond are examined in naming a mode's motion, so it may also stretch others.", "The lines are at their harmonic, transverse frequencies. Stability away from Γ wasn't calculated. Intensities are areas, averaged over directions and for a mole of the formula as it's written. A relative one has the largest as 100, and is null where symmetry forbids the line. Brackets give the direction of the field that is absorbed. Only the main shares of the kinetic energy are given.", "The remaining notes are on the crystal's structure and ground state.", "Er is calculated as trivalent, with its 4f electrons held in the core, so their moment and levels are left out. Its PAW file is pslibrary's, regenerated with an added f projector that was set by agreement with VASP.", "The gap in r²SCAN+rVV10 is usually too narrow, but the 4f levels that are left out, above all Pr's and Tb's, can really lie inside a wide gap, and make the real one narrower still."], "structure": {"cell": {"a": 4.014, "c": 15.987}, "sites": [["Cs", "2c", "1/3", "2/3", 0.25], ["Er", "2a", 0, 0, 0], ["S", "4f", "1/3", "2/3", 0.5909]], "relaxed_in": "r²SCAN+rVV10", "starting_structure": "a calculated one from the Open Quantum Materials Database"}, "values": {"infrared_active_lines": 4, "strongest_line_cm-1": 178, "its_intensity_km_per_mol": 1063, "total_intensity_km_per_mol": 1393, "highest_polar_longitudinal_frequency_cm-1": 297, "lines": [{"frequency_cm-1": 37, "symmetry": "E2u", "relative_intensity": null, "raman_active": false, "kinetic_energy": "Er 79%, S 21%"}, {"frequency_cm-1": 50, "symmetry": "E2g", "relative_intensity": null, "raman_active": true, "kinetic_energy": "Cs 99%"}, {"frequency_cm-1": 62, "symmetry": "E1u (⊥ c)", "relative_intensity": 0, "raman_active": false, "kinetic_energy": "Cs 62%, Er 34%"}, {"frequency_cm-1": 75, "symmetry": "B2u", "relative_intensity": null, "raman_active": false, "kinetic_energy": "Er 80%, S 20%"}, {"frequency_cm-1": 94, "symmetry": "B1g", "relative_intensity": null, "raman_active": false, "kinetic_energy": "Cs 97%"}, {"frequency_cm-1": 109, "symmetry": "A2u (∥ c)", "relative_intensity": 5, "raman_active": false, "kinetic_energy": "Cs 64%, Er 26%"}, {"frequency_cm-1": 176, "symmetry": "E2u", "relative_intensity": null, "raman_active": false, "kinetic_energy": "S 79%, Er 21%", "motion": "stretches Er–S"}, {"frequency_cm-1": 178, "symmetry": "E1u (⊥ c)", "relative_intensity": 100, "raman_active": false, "kinetic_energy": "S 79%, Er 20%", "motion": "stretches Er–S"}, {"frequency_cm-1": 217, "symmetry": "E1g", "relative_intensity": null, "raman_active": true, "kinetic_energy": "S 100%", "motion": "stretches Er–S"}, {"frequency_cm-1": 218, "symmetry": "E2g", "relative_intensity": null, "raman_active": true, "kinetic_energy": "S 99%", "motion": "stretches Er–S"}, {"frequency_cm-1": 239, "symmetry": "A2u (∥ c)", "relative_intensity": 26, "raman_active": false, "kinetic_energy": "S 71%, Er 29%", "motion": "stretches Er–S"}, {"frequency_cm-1": 284, "symmetry": "A1g", "relative_intensity": null, "raman_active": true, "kinetic_energy": "S 100%", "motion": "stretches Er–S"}, {"frequency_cm-1": 288, "symmetry": "B1g", "relative_intensity": null, "raman_active": false, "kinetic_energy": "S 97%", "motion": "stretches Er–S"}, {"frequency_cm-1": 294, "symmetry": "B2u", "relative_intensity": null, "raman_active": false, "kinetic_energy": "S 80%, Er 20%", "motion": "stretches Er–S"}]}, "ground_state": {"method": "r²SCAN+rVV10", "program": "our DFT code", "energy_above_hull_meV_per_atom": 0, "magnetic_order_without_4f_moments": "none"}, "notes_on_the_results": {"notes": ["The Born charges, as means over directions and each element's atoms, are 1.41 for Cs, 3.50 for Er and −2.46 for S. A line's dipole needn't follow from the mean Born charges, since their principal values run from 1.05 to 2.14 for Cs and from 2.08 to 4.21 for Er."]}, "run_times": {"this_property": ["Our DFT code, r²SCAN+rVV10 finite-difference Γ-point phonons with their ground state (8 atoms, 72 k-points): 97 s on 16 vCPUs (Intel Xeon).", "Our DFT code, r²SCAN DFPT permittivity and Born charges with their ground state (8 atoms, 72 k-points, 128-point k-mesh for the field's response in a reduced basis, 200-point k-mesh for the sum of the electric susceptibility): 3.0 min on 4 vCPUs (Intel Xeon).", "Together these used 38 vCPU-minutes."]}}